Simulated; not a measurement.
{"formula": "Sc3Mg5", "space_group": "Im-3m", "property": "plasma frequency and Fermi velocity", "method": {"name": "r²SCAN", "program": "The DFT code and BoltzTraP2 26.3.1", "known_error": "In our tests on 28 metals, its plasma frequencies missed the measured ones by 13% in the median and were mostly too high, most of all in the magnets Fe and FeSn, at 1.7 and 2.6 times the measured."}, "notes": ["BoltzTraP2 interpolated the bands from 126 irreducible k-points. The sums over the Fermi surface are at 300 K, without spin–orbit coupling. The plasma frequency is Drude's, unscreened. All electrons are taken to have one mean free path λ, which isn't calculated. Correlations that make electrons heavier are left out."], "structure": {"cell": {"a": 7.176}, "sites": [["Sc", "6b", 0, 0.5, 0.5], ["Mg", "2a", 0, 0, 0], ["Mg", "8c", 0.25, 0.25, 0.25]], "relaxed_in": "r²SCAN", "starting_structure": "a calculated one, made by putting other elements into a structure from the Materials Project or the Crystallography Open Database and relaxing it with the learned potential PET-OMat"}, "values": {"plasma_frequency_eV": 2.75, "rms_fermi_velocity_1e5_m_per_s": 3.05, "resistivity_times_mean_free_path_1e-16_ohm_m2": 22.3}, "ground_state": {"method": "r²SCAN", "program": "dft", "energy_above_hull_meV_per_atom": 1, "magnetic_order": "none"}, "notes_on_the_results": {"notes": ["On their own k-mesh, these sums have 0.72 states per eV and atom at the Fermi level.", "The remaining notes are on the crystal's structure and ground state.", "The crystal's relaxation began in space group I4/mmm with 8 atoms in the primitive cell, and ended within 0.03 Å of the higher symmetry of space group Im-3m."]}, "run_times": {"this_property": ["r²SCAN single point with band energies, 2 runs (8 atoms, 256 k-points): 17 s (bands at 59 k-points) and 28 s (bands at 126 k-points) on 4 vCPUs (Intel Xeon).", "r²SCAN single point with band energies (8 atoms, 256 k-points, bands at 320 k-points): 8 s on 16 vCPUs (AMD EPYC).", "BoltzTraP2, band interpolation and Boltzmann transport, 2 runs (8 atoms, 9 bands): 3 s (59 irreducible k-points) and 3 s (126 irreducible k-points) on 4 vCPUs (AMD EPYC).", "Together these used 5.5 vCPU-minutes."]}}